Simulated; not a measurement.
{"formula": "Ce4U2O11", "space_group": "C2", "property": "band gap", "method": {"name": "HSE06, without phonons or spin–orbit coupling", "program": "dft", "known_error": "We have no test on such magnets, and in our tests on four magnetic dioxides of actinides HSE06 missed the measured gap by 0.3 eV on average."}, "notes": ["The least direct gap is taken within one spin.", "HSE06 with spin–orbit coupling isn't set up here for magnets.", "Spin–orbit coupling, which is left out, splits a partly filled f shell, and may change this gap markedly.", "Coordinates of k are in the reciprocal axes of the conventional cell.", "The remaining notes are on the crystal's structure and ground state.", "The ground state's moments on uranium are the spins alone, without the orbital moments that spin–orbit coupling brings. The real moments on uranium, and their order, may be quite different, or they may vanish.", "r²SCAN+U can choose the wrong magnetic order, or give one to a crystal that really has none."], "caution": "Some of these results are doubtful; see the notes after them.", "values": {"band_gap_eV": 0.32, "gap_type": "indirect", "valence_top_at": "zone-boundary point k = (0.5, 0.5, 0)", "conduction_bottom_at": "zone-boundary point k = (0, 0, 0.5)", "least_direct_gap_eV": 0.36, "least_direct_gap_at": "zone-boundary point k = (0, 0, 0.5)", "band_gap_with_spin_orbit_eV": null, "sizes_of_the_largest_moments_within_atomic_spheres_μB": {"U": 1.64, "Ce": 0.64}}, "structure": {"cell": {"a": 12.366, "b": 5.532, "c": 7.729, "beta": 108}, "sites": [["Ce", "4c", 0.0012, 0, 0.7612], ["Ce", "4c", 0.1792, 0.4603, 0.5883], ["U", "4c", 0.1631, 0.4922, 0.079], ["O", "2a", 0, 0.263, 0], ["O", "2a", 0, 0.7523, 0], ["O", "2b", 0, 0.2286, 0.5], ["O", "4c", 0.1463, 0.7127, 0.8091], ["O", "4c", 0.1536, 0.7322, 0.3467], ["O", "4c", 0.169, 0.2372, 0.3176], ["O", "4c", 0.1811, 0.2197, 0.8487]], "relaxed_in": "r²SCAN+U (U = 1 eV on Ce and 1 eV on uranium)", "starting_structure": "a guess, made by putting other elements into another crystal's structure, and relaxing or resizing it with learned potentials"}, "ground_state": {"method": "r²SCAN+U", "program": "dft", "energy_above_hull_meV_per_atom": 59, "band_gap_eV": 0.0, "band_gap_with_spin_orbit_eV": 0.0, "magnetic_order": "ferromagnetic", "kind_of_order_is_decided_in_this_method": false}, "notes_on_the_results": {"notes": ["Both edges belong to the majority spin.", "HSE06's state is the lower of two that were found with the d or f orbitals filled differently, by 4 meV per atom.", "The remaining notes are on the crystal's structure and ground state.", "The magnetic order is undecided, since the lowest states are too close to rank with confidence.", "The crystal comes out as a metal with its U, which suits insulators: a U favours moments, and an order of charges or orbitals that would open a gap can be missed."]}, "run_times": {"this_property": ["HSE06 single point with band energies, 3 runs (17 atoms, 75 k-points, spin-polarised): from 1.8 h (bands at 7 k-points) to 2.8 h (bands at 11 k-points) on 16 vCPUs (Intel Xeon), summing to 6.9 h.", "PBEsol+U single point, 2 runs (17 atoms, 15 k-points, spin-polarised): 49 s to 1.9 min each on 4 vCPUs (Intel Xeon).", "PBEsol+U search for the lowest filling of the orbitals (17 atoms, 15 k-points, spin-polarised, light settings): 5.2 min on 4 vCPUs (Intel Xeon).", "Together these used 110 vCPU-hours."]}}